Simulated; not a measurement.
{"formula": "Ba2Ca2As2O", "space_group": "I4/mmm", "property": "spin–orbit splittings at the band edges", "method": {"name": "r²SCAN with spin–orbit coupling", "program": "dft", "known_error": "In our tests on 11 semiconductors with no atom heavier than tellurium, r²SCAN's split-off energies were typically 5% under the measured ones (in Carrier and Wei, arXiv:cond-mat/0403409), while its gaps are usually too narrow, and its spin splittings have had only one test against measurement (Sakano et al., arXiv:1205.3005)."}, "notes": ["The bands, and so the gap, were made self-consistent with spin–orbit coupling, with no atom moved.", "The crystal has an inversion, which with time reversal keeps every level twofold, so no band's spins are split.", "Coordinates of k are in the reciprocal axes of the conventional cell."], "caution": "The crystal's structure or ground state is in some doubt; see the notes after the results.", "structure": {"cell": {"a": 4.692, "c": 16.899}, "sites": [["Ba", "4e", 0, 0, 0.1691], ["Ca", "4c", 0, 0.5, 0], ["As", "4e", 0, 0, 0.375], ["O", "2a", 0, 0, 0]], "relaxed_in": "r²SCAN+rVV10", "starting_structure": "a calculated one, made by putting other elements into a structure from the Materials Project or the Crystallography Open Database and relaxing it with the learned potential PET-OMat"}, "values": {"r²SCAN_gap_without_the_coupling_eV": 0.8, "r²SCAN_gap_with_the_coupling_eV": 0.69, "valence_top_at": "zone-boundary point k = (0, 0, 1)", "conduction_bottom_at": "zone-boundary point k = (0, 0, 1)", "valence_spin_splitting_meV": 0, "valence_spin_splitting_coefficient_α_eV_Å": 0, "conduction_spin_splitting_meV": 0, "conduction_spin_splitting_coefficient_α_eV_Å": 0}, "ground_state": {"method": "r²SCAN+rVV10", "program": "dft", "energy_above_hull_meV_per_atom": 0, "magnetic_order": "none"}, "notes_on_the_results": {"notes": ["Without the coupling, neither edge is a threefold level that lies clear of the other bands, so no split-off energy is given.", "The remaining notes are on the crystal's structure and ground state.", "At its size, the gap in r²SCAN+rVV10 is typically 20 to 40% too narrow, by our tests, and can be under half the real one."]}, "run_times": {"this_property": ["r²SCAN single point, 2 runs (7 atoms): 7 s (75 k-points) and 15 s (243 k-points) on 4 vCPUs (AMD EPYC).", "r²SCAN single point with band energies, 2 runs (7 atoms, 147 k-points): 10 s (bands at 3 k-points) and 18 s (bands at 66 k-points) on 4 vCPUs (AMD EPYC).", "r²SCAN+SOC single point with band energies (7 atoms, 72 k-points, with a search for the band edges over many further k-points): 11 s on 16 vCPUs (AMD EPYC).", "Together these used 6.3 vCPU-minutes."]}}